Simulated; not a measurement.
{"series": "β-Hydride elimination from NEtMe in MMe3(NEtMe), in the gas", "what_changes": "the central atom, M", "about": "These values are gathered from the members' own records, and the series may have further members that aren't given here. A pair of members is compared in the methods that have both. The methods disagree on it if two put it in opposite orders, each by more than any stated margin, and it's otherwise too close to tell if one is within that margin. Signs are counted likewise. A percentage is null where the mean size is within the margin. Agreement between methods doesn't show that they're right.", "quantities": [{"quantity": "the reaction's enthalpy at 298 K, in kJ/mol", "methods_and_checks": ["Single points, in Gaussian bases, on PBE0-D3(BJ) structures, with shared vibrational and spin–orbit terms. CCSD(T) is in a triple-zeta basis, with MP2's correction to quadruple zeta. A member may never have been made. The check that follows covers only the members that are marked as within it. On 16 measured enthalpies of reductive elimination (of H2, CH4, SiH4 or a halogen, mostly from groups 13 and 14), ωB97M-V is off by a mean of 11 kJ/mol (3.7%), and passes the marks that were set beforehand."], "members": [{"member": "SiMe3(NEtMe)", "ωB97M-V": 129.5, "PBE0-D3(BJ)": 133.1, "r²SCAN-D4": 124.8, "ωB97M(2)": 127.6, "CCSD(T)": 126.6}, {"member": "GeMe3(NEtMe)", "ωB97M-V": 83.2, "PBE0-D3(BJ)": 87.9, "r²SCAN-D4": 79.3, "ωB97M(2)": 84.4, "CCSD(T)": 84.0}, {"member": "SnMe3(NEtMe)", "ωB97M-V": 71.6, "PBE0-D3(BJ)": 76.2, "r²SCAN-D4": 70.2, "ωB97M(2)": 73.6, "CCSD(T)": 73.8}], "agreement": {"margin": 4.0, "all methods": {"on_each_member's_sign": {"agree": 3, "disagree": 0}, "on_each_pair's_order": {"agree": 3, "disagree": 0}}, "PBE0-D3(BJ) against ωB97M-V": {"on_each_member's_sign": {"agree": 3, "disagree": 0}, "on_each_pair's_order": {"agree": 3, "disagree": 0}, "mean_difference": 4.3, "mean_absolute_difference_as_percent_of_the_mean_size": 4.5, "mean_absolute_difference_in_changes_between_members_as_percent_of_their_mean_size": 1.9}, "r²SCAN-D4 against ωB97M-V": {"on_each_member's_sign": {"agree": 3, "disagree": 0}, "on_each_pair's_order": {"agree": 3, "disagree": 0}, "mean_difference": -3.33, "mean_absolute_difference_as_percent_of_the_mean_size": 3.5, "mean_absolute_difference_in_changes_between_members_as_percent_of_their_mean_size": 5.7}, "ωB97M(2) against ωB97M-V": {"on_each_member's_sign": {"agree": 3, "disagree": 0}, "on_each_pair's_order": {"agree": 3, "disagree": 0}, "mean_difference": 0.433, "mean_absolute_difference_as_percent_of_the_mean_size": 1.8, "mean_absolute_difference_in_changes_between_members_as_percent_of_their_mean_size": 6.7}, "CCSD(T) against ωB97M-V": {"on_each_member's_sign": {"agree": 3, "disagree": 0}, "on_each_pair's_order": {"agree": 3, "disagree": 0}, "mean_difference": 0.0333, "mean_absolute_difference_as_percent_of_the_mean_size": 2.1, "mean_absolute_difference_in_changes_between_members_as_percent_of_their_mean_size": 8.8}}}, {"quantity": "the saddle point's enthalpy over the separate reactants at 298 K, in kJ/mol", "methods_and_checks": ["Single points, in Gaussian bases, on PBE0-D3(BJ) structures, with shared vibrational and spin–orbit terms. CCSD(T) is in a triple-zeta basis, with MP2's correction to quadruple zeta. A member may never have been made. The check that follows covers only the members that are marked as within it. A check on 9 measured activation energies (of β-hydride elimination from alkyls of B, Al and Ga, and of the decay of SiH4, Si2H6 and GeH4) missed its marks, as only 5 gave a saddle in PBE0. With ωB97M-V added for such saddles, 9 of the same cases give one, and ωB97M-V is off by a mean of 10 kJ/mol (6.3%), and most on Si2H6, whose saddle lies under its products. Its changes between like molecules are 83% off, and too few are clear for a verdict."], "members": [{"member": "SiMe3(NEtMe)", "ωB97M-V": 323.1, "PBE0-D3(BJ)": 314.1, "r²SCAN-D4": 303.7, "ωB97M(2)": 326.8, "CCSD(T)": 325.7}, {"member": "GeMe3(NEtMe)", "ωB97M-V": 311.6, "PBE0-D3(BJ)": 303.8, "r²SCAN-D4": 292.1, "ωB97M(2)": 316.7, "CCSD(T)": 317.3}, {"member": "SnMe3(NEtMe)", "ωB97M-V": 243.1, "PBE0-D3(BJ)": 234.5, "r²SCAN-D4": 220.1, "ωB97M(2)": 246.7, "CCSD(T)": 245.9}], "agreement": {"margin": 4.0, "all methods": {"on_each_member's_sign": {"agree": 3, "disagree": 0}, "on_each_pair's_order": {"agree": 3, "disagree": 0}}, "PBE0-D3(BJ) against ωB97M-V": {"on_each_member's_sign": {"agree": 3, "disagree": 0}, "on_each_pair's_order": {"agree": 3, "disagree": 0}, "mean_difference": -8.47, "mean_absolute_difference_as_percent_of_the_mean_size": 2.9, "mean_absolute_difference_in_changes_between_members_as_percent_of_their_mean_size": 1.5}, "r²SCAN-D4 against ωB97M-V": {"on_each_member's_sign": {"agree": 3, "disagree": 0}, "on_each_pair's_order": {"agree": 3, "disagree": 0}, "mean_difference": -20.6, "mean_absolute_difference_as_percent_of_the_mean_size": 7.1, "mean_absolute_difference_in_changes_between_members_as_percent_of_their_mean_size": 4.5}, "ωB97M(2) against ωB97M-V": {"on_each_member's_sign": {"agree": 3, "disagree": 0}, "on_each_pair's_order": {"agree": 3, "disagree": 0}, "mean_difference": 4.13, "mean_absolute_difference_as_percent_of_the_mean_size": 1.4, "mean_absolute_difference_in_changes_between_members_as_percent_of_their_mean_size": 1.9}, "CCSD(T) against ωB97M-V": {"on_each_member's_sign": {"agree": 3, "disagree": 0}, "on_each_pair's_order": {"agree": 3, "disagree": 0}, "mean_difference": 3.7, "mean_absolute_difference_as_percent_of_the_mean_size": 1.3, "mean_absolute_difference_in_changes_between_members_as_percent_of_their_mean_size": 3.9}}}]}